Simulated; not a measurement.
{"formula": "Mg4AgGa5", "space_group": "P4/mmm", "property": "electric field gradients and quadrupole couplings", "method": {"name": "r²SCAN", "program": "dft", "known_error": "In our tests on 74 crystals, 83 quadrupole couplings of various elements lay typically 10% from the measured ones, and within 25% four times in five, though small ones can be far off."}, "notes": ["The gradients are for atoms at rest. Vzz is the tensor's principal value of largest size. A coupling is the size of eQVzz/h, for the isotope's tabulated quadrupole moment Q (Stone, IAEA, INDC(NDS)-0833, 2021). A site's number counts its element's sites in the structure's order."], "caution": "Some of these results are doubtful; see the notes after them.", "structure": {"cell": {"a": 2.978, "c": 20.305}, "sites": [["Mg", "2g", 0, 0, 0.1969], ["Mg", "2g", 0, 0, 0.3991], ["Ag", "1a", 0, 0, 0], ["Ga", "1d", 0.5, 0.5, 0.5], ["Ga", "2h", 0.5, 0.5, 0.0953], ["Ga", "2h", 0.5, 0.5, 0.2979]], "relaxed_in": "r²SCAN", "starting_structure": "a calculated one from the Alexandria database"}, "values": {"sites": {"Mg1": {"Vzz_1e21_V_per_m2": 0.06, "asymmetry": 0.0, "isotope": "25Mg", "quadrupole_coupling_size_MHz": 0.288, "highest_NQR_line_MHz": 0.086}, "Mg2": {"Vzz_1e21_V_per_m2": 0.03}, "Ag": {"Vzz_1e21_V_per_m2": null}, "Ga1": {"Vzz_1e21_V_per_m2": -3.38, "asymmetry": 0.0, "Vzz_axis": "along c", "isotope": "69Ga", "quadrupole_coupling_size_MHz": 14.0, "highest_NQR_line_MHz": 6.98}, "Ga2": {"Vzz_1e21_V_per_m2": -2.24, "asymmetry": 0.0, "Vzz_axis": "along c", "isotope": "69Ga", "quadrupole_coupling_size_MHz": 9.27, "highest_NQR_line_MHz": 4.63}, "Ga3": {"Vzz_1e21_V_per_m2": -3.74, "asymmetry": 0.0, "Vzz_axis": "along c", "isotope": "69Ga", "quadrupole_coupling_size_MHz": 15.5, "highest_NQR_line_MHz": 7.74}}}, "ground_state": {"method": "r²SCAN", "program": "dft", "energy_above_hull_meV_per_atom": 77, "magnetic_order": "none"}, "notes_on_the_results": {"notes": ["In 10²¹ V/m², Vzz comes out as +0.16 (asymmetry 0.00) at Ag. That isn't given as a value, since it changes much with the k-points.", "At Ga2, a coarser mesh of k-points changes the gradient by 9%.", "At Ga3, a coarser mesh of k-points changes the gradient by 8%.", "By Löwdin's projections, Ga1's p orbital along the axis of Vzz holds 1.16 electrons, and the two across it 0.84 each on average; Ga2's p orbital along the axis of Vzz holds 1.00 electrons, and the two across it 0.79 each on average; Ga3's p orbital along the axis of Vzz holds 1.17 electrons, and the two across it 0.83 each on average. These counts move charge from anions to cations, so they compare only between sites with like neighbours, and to about 0.03 electron. In our tests such counts followed large changes of a gradient, but not always those of about 10%.", "At Mg1 and Mg2, a coarser mesh of k-points may change the gradient by up to a quarter, or by 0.04 × 10²¹ V/m² where it is small.", "At Mg2 the asymmetry comes out as 0.00, and 25Mg's coupling and highest NQR line as 0.155 and 0.046 MHz. Only Vzz is given as a value, and it shows only that the gradient is near zero, since in a metal so small a one may be mostly the k-mesh's noise.", "The remaining notes are on the crystal's structure and ground state.", "The crystal's relaxation moved far from the starting structure."]}, "run_times": {"this_property": ["r²SCAN single point with electric field gradients (10 atoms, 2,166 k-points): 14 s on 16 vCPUs (AMD EPYC).", "r²SCAN single point with electric field gradients (10 atoms, 1,024 k-points): 24 s on 4 vCPUs (AMD EPYC).", "r²SCAN single point (10 atoms, 576 k-points): 19 s on 4 vCPUs (AMD EPYC).", "Together these used 6.6 vCPU-minutes."]}}